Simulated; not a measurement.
{"formula": "AlTa3N4", "space_group": "Pm-3m", "property": "lattice thermal conductivity", "of": {"temperature_K": 300}, "method": {"name": "harmonic phonons by finite displacements in r²SCAN", "program": "Our DFT code for the forces and phonopy 4.13 for the interpolation, with our own scripts for the force constants and sums", "known_error": "In our tests of r²SCAN, 11 of 136 crystals with a measured structure had an imaginary mode, and in 7 crystals whose lowest mode was at 20i to 73i cm⁻¹, VASP's lay within 9 cm⁻¹ of it."}, "notes": ["The electrons are smeared by 0.15 eV, which weakens any anomaly that comes from the Fermi surface.", "In a metal an imaginary mode can depend on the functional: in our test on a compound without moments, one of about 70i cm⁻¹ in r²SCAN was a real 75 in PBEsol.", "The k-points can move a metal's low modes far: in our tests a denser mesh raised one by half in one metal, and made a large imaginary one real in another.", "The values leave out spin–orbit coupling."], "caution": "Some of these results are doubtful; see the notes after them.", "structure": {"cell": {"a": 4.356}, "sites": [["Al", "1a", 0, 0, 0], ["Ta", "3c", 0, 0.5, 0.5], ["N", "1b", 0.5, 0.5, 0.5], ["N", "3d", 0.5, 0, 0]], "relaxed_in": "r²SCAN", "starting_structure": "an ordered model of a disordered alloy, made by putting other elements into a structure from the Materials Project or the Crystallography Open Database and relaxing it with the learned potential PET-OMat"}, "values": {"conductivity_W_per_m_K": null}, "ground_state": {"method": "r²SCAN", "program": "our DFT code", "energy_above_hull_meV_per_atom": 570, "magnetic_order": "none"}, "notes_on_the_results": {"notes": ["No conductivity was calculated, since the Boltzmann equation needs every phonon to be real.", "The imaginary modes weren't calculated again with more k-points, although too few can make one where the bands are steep.", "There are imaginary modes at 5 of the 5 wavevectors that were calculated. The lowest calculated mode is 307i cm⁻¹ at M. It has 100% of its kinetic energy on N. N moves furthest. So the crystal, as calculated, would distort at 0 K."]}, "run_times": {"this_property": ["Our DFT code, r²SCAN single point (8 atoms, 1,024 k-points): 5 s on 4 vCPUs (AMD EPYC).", "Our DFT code, r²SCAN single point, 13 runs: from 12 s (8 atoms, 1,024 k-points) to 83 s (32 atoms, 256 k-points) on 16 vCPUs, summing to 7.7 min.", "phonopy, phonon spectrum and thermal properties from given force constants (8 atoms): 1 s on 4 vCPUs (Intel Xeon).", "phonopy, phonon density of states from given force constants (8 atoms): 1 s on 4 vCPUs (Intel Xeon).", "Together these used 2.0 vCPU-hours."]}}